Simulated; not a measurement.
{"formula": "Sc6Pd5", "space_group": "Cmmm", "property": "electric field gradients and quadrupole couplings", "method": {"name": "r²SCAN", "program": "our DFT code", "known_error": "In our tests on 74 crystals, 83 quadrupole couplings of various elements lay typically 10% from the measured ones, and within 25% four times in five, though small ones can be far off."}, "notes": ["The gradients are for atoms at rest. Vzz is the tensor's principal value of largest size. A coupling is the size of eQVzz/h, for the isotope's tabulated quadrupole moment Q (Stone, IAEA, INDC(NDS)-0833, 2021). A site's number counts its element's sites in the structure's order."], "caution": "Some of these results are doubtful; see the notes after them.", "structure": {"cell": {"a": 4.615, "b": 13.86, "c": 6.557}, "sites": [["Sc", "4k", 0, 0, 0.2554], ["Sc", "8n", 0, 0.3366, 0.2534], ["Pd", "2b", 0.5, 0, 0], ["Pd", "4i", 0, 0.1705, 0], ["Pd", "4j", 0, 0.1694, 0.5]], "relaxed_in": "r²SCAN", "starting_structure": "a calculated one from the Alexandria database"}, "values": {"sites": {"Sc1": {"Vzz_1e21_V_per_m2": -2.43, "asymmetry": 0.96, "Vzz_axis": "along b", "isotope": "45Sc", "quadrupole_coupling_size_MHz": 13.0, "highest_NQR_line_MHz": 2.5}, "Sc2": {"Vzz_1e21_V_per_m2": 2.37, "asymmetry": 0.04, "Vzz_axis": "towards a neighbouring Pd", "isotope": "45Sc", "quadrupole_coupling_size_MHz": 12.6, "highest_NQR_line_MHz": 2.7}, "Pd1": {"Vzz_1e21_V_per_m2": -4.36, "asymmetry": 0.31, "isotope": "105Pd", "quadrupole_coupling_size_MHz": 69.5, "highest_NQR_line_MHz": 20.5}, "Pd2": {"Vzz_1e21_V_per_m2": null}, "Pd3": {"Vzz_1e21_V_per_m2": 3.77, "asymmetry": 0.44, "isotope": "105Pd", "quadrupole_coupling_size_MHz": 60.1, "highest_NQR_line_MHz": 17.4}}}, "ground_state": {"method": "r²SCAN", "program": "our DFT code", "energy_above_hull_meV_per_atom": 46, "magnetic_order": "none"}, "notes_on_the_results": {"notes": ["In 10²¹ V/m², Vzz comes out as −0.36 (asymmetry 0.20) at Pd2. That isn't given as a value, since it changes much with the k-points.", "The gradient at Pd1 and Pd3 is what is left of large parts that cancel. In our repeats of gradients over 0.3 × 10²¹ V/m² that passed our other checks, our DFT code's and VASP's sizes differed by over a quarter at 3 of 36 sites of Pd and 12 of 55 of Pt.", "At Pd1 and Pd3, a coarser mesh of k-points may change the gradient by up to a quarter, or by 0.04 × 10²¹ V/m² where it is small.", "Where the asymmetry is near 1, Vzz's sign and axis say little."]}, "run_times": {"this_property": ["Our DFT code, r²SCAN single point with electric field gradients (11 atoms, 900 k-points): 18 s on 16 vCPUs (AMD EPYC).", "Our DFT code, r²SCAN single point with electric field gradients (11 atoms, 432 k-points): 30 s on 4 vCPUs (AMD EPYC).", "Together these used 6.8 vCPU-minutes."]}}